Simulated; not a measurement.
{"formula": "FrSc(SeO4)2", "space_group": "P-3", "property": "point defect", "of": {"defect": "Cl on O's site", "site": ["O", "2d", "1/3", "2/3", 0.1271]}, "method": {"name": "r²SCAN supercell at one k-point, searched from several starting structures in PBEsol, relaxed in VASP, given its energies by single points in our DFT code, corrected for its size, and set against HSE06's band edges", "program": "VASP 6.6.1 for the supercells' structures, with our DFT code for their energies, our DFT code for the band edges and the permittivity, and pydefect 0.10.1 for the correction", "known_error": "Twenty donors' levels were 0.15 eV from measured ones on average, but the seven deeper than 0.1 eV were 0.4 off and the worst 1.4, and localised holes were up to 0.8 eV too deep; formation energies were 0.5 eV off for Schottky and Frenkel pairs, nearly all in halides, and a like calculation of neutral oxygen vacancies was 0.8 eV off. All those tests but the oxygen vacancies' had VASP's energies for the supercells, and not our DFT code's. The cells weren't relaxed again in our DFT code, which would usually change the energies only slightly. A capture's relaxation and emission peak are more sensitive to that."}, "notes": ["Charges from +1 to −1 were calculated, in a supercell of 48 atoms whose images lie 10.5 Å apart. There, at one mean-value k-point, away from Γ, VASP relaxed twelve defect structures with PBEsol, and then, with r²SCAN, the best at each charge that the defect held. A relaxation stops, often at its first step in the second functional, once it is predicted to gain under 4 meV more in the first or 8 meV in the second, and that gain is counted. One that runs out of steps may have up to 50 meV left. The size correction (after Kumagai and Oba) uses a static permittivity of 7.2 to 7.3 by axis. Of two sites it is on the one that is lowest at a charge of +1, by 0.23 eV in PBEsol. Its other charges were started only there, and on another site its levels may differ.", "The remaining notes are on the crystal's structure and ground state.", "Nearly all the compounds of Fr from which the hull is built are copies of like elements' compounds, so a missing competing phase is likelier than usual.", "The gap in r²SCAN is typically 20 to 30% too narrow, by our tests."], "caution": "Some of these results are doubtful; see the notes after them.", "values": {"host_band_gap_eV": 6.21, "stable_charges": [1, 0, -1], "transition_levels": [{"charges": "+1/0", "above_valence_band_eV": null, "below_conduction_band_eV": null}, {"charges": "0/-1", "above_valence_band_eV": 3.08, "below_conduction_band_eV": 3.14, "kind": "hole localised at the defect"}], "formation_energy_with_fermi_level_at_valence_band_top_eV": {"+1": -0.71, "0": 1.75, "-1": 4.83}, "formation_energy_with_fermi_level_in_mid_gap_eV": 1.72, "growth_for_these_energies": {"chemical_potentials_from_elements_at_0_K_eV": {"Cl": -1.2, "O": -0.54}, "in_equilibrium_with": ["Cl₂ gas at 1000 K and 1 bar", "solid FrSc(SeO₃)₂ (structure by analogy)"]}, "unpaired_electrons": {"+1": 0, "0": 1, "-1": 0}, "capture_of_a_carrier": {"charge_before": 0, "captures": "electron", "zero_phonon_line_eV": 3.14, "relaxation_energy_eV": 1.5, "mean_phonon_energy_meV": 60, "huang_rhys_factor": null, "classical_barrier_to_nonradiative_capture_eV": 0.44, "emission_peak_if_radiative_eV": 1.63, "emission_width_at_300_K_eV": 0.78}}, "structure": {"cell": {"a": 5.263, "c": 9.144}, "sites": [["Fr", "1a", 0, 0, 0], ["Sc", "1b", 0, 0, 0.5], ["Se", "2d", "1/3", "2/3", 0.304], ["O", "2d", "1/3", "2/3", 0.1271], ["O", "6g", 0.0678, 0.3486, 0.3646]], "relaxed_in": "r²SCAN", "starting_structure": "a guess, made by putting other elements into another crystal's structure, with its cell estimated from like compounds, by learned potentials and a fit to DFT's volumes"}, "ground_state": {"method": "r²SCAN", "program": "our DFT code", "energy_above_hull_meV_per_atom": 0, "magnetic_order": "none"}, "notes_on_the_results": {"notes": ["Aligned by the mean electrostatic potential, HSE06's valence-band top lies 0.83 eV below r²SCAN's, and its conduction-band bottom 0.55 eV above r²SCAN's, whose gap is 4.83 eV with the supercell's settings. These values leave out spin–orbit coupling, which narrows the ground state's gap by 0.04 eV. Unless it is said below, a deep level stays put while those edges move, so its depth changes by that edge's shift.", "The formation energies and levels are from single points in our DFT code with r²SCAN, at the same k-point, on the structures that VASP relaxed: the perfect cell's and the defect's at charges of +1, 0 and −1, and also as the trapped hole distorts it. The elements' energies are our DFT code's too, as the chemical potentials are. The structures, the spins, the orbitals that decide which states count and the relaxation that follows a capture are VASP's. So are r²SCAN's own gap and band edges above, and the energy by which the perfect crystal traps a carrier, which therefore compares only roughly with the energies here.", "The level (+1/0) isn't settled, since if the localised hole comes out too deep, it comes out too near the valence band. The crossing (+1/−1) doesn't depend on that, and lies 2.77 eV above the valence-band top. At the level (0/−1) the hole is localised on and around one Cl (one with 3 Fr neighbours). Its energy is taken from the orbital that it empties, in the distorted cell with that orbital filled, since r²SCAN would spread it out, and moves with the valence-band top from r²SCAN to HSE06.", "At a charge of +1, it has 1 Se at 2.16 Å, where O had 1 Se at 1.62 Å, and lies 0.3 Å off the site. At a charge of −1, it has 3 Fr at 3.23 Å, 7 O at 3.25 to 3.90 Å and 4 Se at 3.40 to 3.80 Å, where O had 1 Se at 1.62 Å and 3 Fr at 3.25 Å, and lies 1.9 Å off the site. At a charge of 0 the defect has the localised hole. 40% of its orbital is on one Cl, with 23% on one Se and 27% in all on three O nearby. The Cl's 3 bonds to Fr, of 3.23 Å, lengthen by 0.06 Å. The Cl moves 0.86 Å relative to those neighbours. Of the atoms that hold it, one Cl and one Se close from 3.40 to 2.65 Å.", "By these energies the crystal can't form from O₂ at 1000 K and 1 bar (−1.10 eV for O), so the growth that needs the least of that gas is taken, whether or not it is the best.", "At a charge of 0 the defect can capture an electron from the conduction-band bottom, which frees 3.14 eV. The atoms then move, by 7.0 amu^½ Å in mass-weighted distance, and give 1.50 eV to phonons, so the emission peaks at 1.63 eV. Of that relaxation, 0.45 eV is the correction for the cell's size, mostly for the ions' polarisation beyond it. The motion and its forces are only those within the cell. By the forces that set off that motion, the phonons' mean energy is 60 meV, and so the Huang–Rhys factor is 25. That makes the band 0.70 eV wide at half its height in the cold, and 0.78 eV at 300 K. The two states' parabolas cross 0.44 eV up, which is the classical barrier to capture without light. Any error in HSE06's gap passes into these energies. Stiff modes rule the phonons' mean energy, and far softer ones the atoms' motion, so that Huang–Rhys factor can't be trusted. The electron is taken from its band's edge, though by this method it first traps itself in this crystal, by 1.53 eV, which would lower the zero-phonon line by as much. In our tests in GaN, this method's emission peaks were 0.15 to 0.9 eV too low.", "By this method a hole also traps itself in the perfect crystal, by 1.12 eV, so no more than the rest of its depth binds it to the defect.", "These numbers aren't settled, and are only for information. Counted from the valence-band top, the runs put the level (+1/0) at 2.46 eV.", "With the Fermi level less than 0.71 eV above the valence-band top, or less than 1.38 eV below the conduction-band bottom, its energy is below zero, so it would form until it had pushed the Fermi level back. The supercell's shape and volume were held, and the strain around this Cl reaches its images, so the formation energies may be too high or too low.", "The charge 0 may not be stable, since its hole moves with a band edge that may lie far beyond HSE06's. Only the nearest neighbours are listed, so longer bonds may be left out. HSE06 often makes so wide a gap too narrow, by a few tenths of an eV or, in the widest, by over 2 eV, so levels may lie further from one edge or both than is given, and one just inside the true gap may be missed. The edges' error also passes into the formation energies of charged states, and of those with a shallow or localised carrier."]}, "run_times": {"this_property": ["Our DFT code, r²SCAN single point, 6 runs: from 10 s (12 atoms, 48 k-points) to 1.8 min (48 atoms, 1 k-point, spin-polarised) on 4 vCPUs (Intel Xeon), summing to 5.8 min.", "Our DFT code, HSE06 single point (12 atoms, 32 k-points): 19 s on 16 vCPUs (AMD EPYC).", "Our DFT code, r²SCAN single point with band energies, 2 runs (12 atoms, 144 k-points): 18 s (bands at 4 k-points) and 22 s (bands at 14 k-points) on 4 vCPUs (Intel Xeon).", "Our DFT code, r²SCAN DFPT Γ-point phonons, permittivity and Born charges with their ground state (12 atoms, 48 k-points, 4×4×4 k-mesh for the field's response in a reduced basis, 128-point k-mesh for the sum of the electric susceptibility): 4.0 min on 16 vCPUs (Intel Xeon).", "pydefect, finite-size charge corrections, 16 runs: 2 to 4 s each on 4 vCPUs, summing to 38 s.", "Its runs, timed or not, include those on the perfect crystal, and any on an element, but not those behind its hull of competing phases."]}}